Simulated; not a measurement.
{"formula": "CsPO3", "space_group": "P2_1/c", "property": "relaxed structure and formation energy", "method": {"name": "r²SCAN", "program": "dft", "known_error": "On oxides and halides in our tests, it missed measured formation enthalpies by 0.07 eV per atom and volumes by 1% on average. Its competing phases and elements may have used any of our builds. Put on one zero, their energies agreed within 0.13 meV per atom in nine of ten, but about one magnetic run in fifty ended in another state."}, "notes": ["A learned potential took the relaxation's first steps, and DFT finished it. No distortion of lower symmetry was looked for, except any that an order of spins or orbitals brings, so the crystal may be unstable against one.", "The hull is built from a list of measured and predicted phases of these elements, in the same method. Most of those were relaxed by a learned potential and then loosely by DFT, which in a few left the potential's cell as it was.", "A label such as O1 counts that element's sites, in the structure's order.", "The formation energy is relative to bcc Cs, black P (measured enthalpies usually start from red P or else from white P, which lies higher) and O₂ molecules.", "The relaxed crystal is itself among the listed phases, one from the Materials Project.", "The gap in r²SCAN is typically 20 to 30% too narrow, by our tests."], "structure": {"cell": {"a": 6.834, "b": 4.321, "c": 13.814, "beta": 113.68}, "sites": [["Cs", "4e", 0.184, 0.1333, 0.4093], ["P", "4e", 0.3692, 0.5032, 0.6821], ["O", "4e", 0.1682, 0.1394, 0.1787], ["O", "4e", 0.3757, 0.6472, 0.5857], ["O", "4e", 0.4388, 0.748, 0.2779]], "relaxed_in": "r²SCAN", "before_relaxation": {"source": "a calculated one from the Materials Project", "space_group": "P2_1/c", "cell": {"a": 6.813, "b": 4.305, "c": 13.805, "beta": 113.6}, "sites": [["Cs", "4e", 0.1845, 0.1316, 0.4096], ["P", "4e", 0.3681, 0.5077, 0.6824], ["O", "4e", 0.1678, 0.1356, 0.18], ["O", "4e", 0.3727, 0.6513, 0.5857], ["O", "4e", 0.4395, 0.7427, 0.2778]]}}, "values": {"formation_energy_eV_per_atom": -2.452, "energy_above_hull_meV_per_atom": 0, "cohesive_energy_eV_per_atom": 4.97, "band_gap_eV": 6.08, "gap_is_direct": false, "least_direct_gap_eV": 6.09, "density_g_per_cm3": 3.77, "volume_Å3_per_atom": 18.68, "magnetic_order": "none", "dimensions_of_bonding": 3, "is_polar": false, "nearest_neighbours_Å": {"P–O": 1.49, "Cs–O": 3.08}, "neighbours": {"Cs": "7 O at 3.08 to 3.41 Å [3 more O at 3.89 to 3.99 Å]", "P": "4 O (2 at 1.49 and 2 at 1.62 Å)", "O1": "1 P at 1.49 Å and 3 Cs (1 at 3.08, 1 at 3.12 and 1 at 3.14 Å)", "O2": "1 P at 1.49 Å and 3 Cs (1 at 3.08, 1 at 3.13 and 1 at 3.17 Å)", "O3": "2 P at 1.62 Å (131° apart) and 1 Cs at 3.41 Å"}, "shortest_distances_of_other_pairs_Å": {"Cs–P": 3.81}, "lowest_mixture_of_other_formulas": [{"formula": "Cs5P3O10", "space_group": "C2/c", "share_of_atoms": 0.514, "formation_energy_eV_per_atom": -2.429, "structure_is_by_analogy": true}, {"formula": "Cs2P4O11", "space_group": "P1", "share_of_atoms": 0.486, "formation_energy_eV_per_atom": -2.325, "structure_is_from": "our own calculations"}], "energy_above_that_mixture_meV_per_atom": -74}, "measured": ["Measured: formation enthalpy -1241 kJ/mol, or -2.573 eV/atom (298.15 K, National Bureau of Standards evaluation).", "Measured: formation enthalpy -1241 kJ/mol (298.15 K, National Bureau of Standards evaluation)."], "notes_on_the_results": {"notes": ["Through its 4 O, P shares corners with 2 P (P–O–P 131°). That count leaves out Cs.", "Another structure of this formula, one from the Materials Project in space group Pnma, lies 13 meV per atom above the crystal.", "No moments survive from a start with parallel spins.", "The band gap is indirect, from a point near k = (0.3, 0, −0.36) to Γ. At their nearest, the two edges' k-points lie 0.28 Å⁻¹ apart. The least direct gap lies at Γ. Here k is in the reciprocal axes of the conventional cell."]}, "run_times": {"relaxation_and_ground_state": ["The learned potential PET-MAD, first guess at the structure, which DFT may not use (20 atoms): 9 s on 4 vCPUs (Intel Xeon).", "r²SCAN single point, 2 runs (20 atoms): 15 s (30 k-points, spin-polarised) and 15 s (120 k-points) on 4 vCPUs.", "r²SCAN relaxation (20 atoms, 30 k-points, 6 steps): 26 s on 4 vCPUs (Intel Xeon 6975P-C).", "r²SCAN single point with band energies, 2 runs (20 atoms, 30 k-points): 17 s (bands at 15 k-points) and 49 s (bands at 82 k-points) on 4 vCPUs (Intel Xeon 6975P-C).", "Together these used 8.7 vCPU-minutes."]}}